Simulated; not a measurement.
{"formula": "NaHF2", "space_group": "Pnnm", "property": "surface energy and band edges", "of": {"face": "(1 0 1)", "termination": "F, with NaH at 0.54 Å beneath it as cut"}, "method": {"name": "r²SCAN on a slab, with HSE06 for the band edges that are marked so", "program": "dft", "known_error": "In our tests on ten faces, ionisation energies were on average 0.4 eV off in HSE06 and 0.8 in r²SCAN, and up to 1.1 and 1.7 too low (MgO), and seven faces' affinities 0.3 and 0.4 eV off on average, and up to 0.9 and 1.2; the surface energy is untested."}, "notes": ["The cut breaks 12.6 Na–F (2.30 Å) bonds per nm², for the two new faces together.", "The slab is bare and stoichiometric. A learned potential (PET-OMat) chose its cut and starting positions, from which r²SCAN relaxed it, with its middle held. A reconstruction may have been missed.", "The remaining notes are on the crystal's structure and ground state.", "The gap of a halide in r²SCAN is typically 25 to 35% too narrow, by our tests."], "caution": "Some of these results are doubtful; see the notes after them.", "structure": {"cell": {"a": 4.689, "b": 5.495, "c": 3.378}, "sites": [["Na", "2a", 0, 0, 0], ["H", "2c", 0, 0.5, 0], ["F", "4g", 0.1989, 0.3819, 0]], "relaxed_in": "r²SCAN", "starting_structure": "a calculated one from the Materials Cloud three-dimensional crystals database, as copied in the data set Massive Atomic Diversity", "slab": {"atoms": 48, "thickness_A": 16.4, "surface_cell": {"a": 5.49, "b": 5.78, "gamma": 90.0}}}, "values": {"surface_energy_J_per_m2": 0.24, "ionisation_energy_eV": 8.89, "electron_affinity_eV": 0.78, "ionisation_energy_hse06_eV": 9.97, "electron_affinity_hse06_eV": 0.48, "gap_at_face_eV": 8.11, "tensile_surface_stress_averaged_over_directions_N_per_m": 0.0, "outer_atoms_move_out_from_slab_middle_A": {"F": -0.11}}, "ground_state": {"method": "r²SCAN", "program": "dft", "energy_above_hull_meV_per_atom": 0, "magnetic_order": "none"}, "notes_on_the_results": {"notes": ["The gap is wider than any in our tests, so the band edges may be off by more than in those."]}, "run_times": {"this_property": ["The learned potential PET-OMat, first guess at the structure, which DFT may not use (8 atoms): 10 s on 4 vCPUs (AMD EPYC).", "The learned potential PET-OMat, screening and relaxations of candidate slabs, 3 runs (at most 128 atoms): from 50 s (1 face) to 5.9 min (12 faces) on 16 vCPUs (AMD EPYC), summing to 7.7 min.", "r²SCAN relaxation in a fixed cell, 6 runs (cell with vacuum): from 7 s (32 atoms, 9 k-points, 5 steps) to 14 s (48 atoms, 12 k-points, 5 steps) on 16 vCPUs, summing to 58 s.", "r²SCAN single point, 10 runs: from 5 s (8 atoms, 150 k-points) to 19 s (32 atoms, 20 k-points, cell with vacuum) on 4 vCPUs, summing to 1.7 min.", "r²SCAN single point, 2 runs (48 atoms, cell with vacuum): 19 s (16 k-points) and 20 s (20 k-points) on 16 vCPUs (Intel Xeon).", "r²SCAN single point with band energies, 3 runs (cell with vacuum): from 12 s (32 atoms, 30 k-points, bands at 37 k-points) to 27 s (48 atoms, 20 k-points, bands at 28 k-points) on 16 vCPUs, summing to 56 s.", "r²SCAN single point with band energies, 2 runs (8 atoms, bands at 1 k-point): 4 s (64 k-points) and 4 s (72 k-points) on 4 vCPUs (AMD EPYC).", "HSE06 single point with band energies (8 atoms, 64 k-points, bands at 1 k-point): 9 s on 16 vCPUs (AMD EPYC).", "HSE06 single point, 3 runs (cell with vacuum): from 13 s (32 atoms, 9 k-points) to 24 s (24 atoms, 12 k-points) on 16 vCPUs, summing to 56 s.", "Together these used 3.1 vCPU-hours.", "These runs were for 3 cuts of its faces together."]}}